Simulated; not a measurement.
{"material": "amorphous HfO₂", "defect": "interstitial H", "method": "These results are calculated by density functional theory, in the hybrid HSE06 unless a key names another functional. The film is modelled by 6 periodic cells, with no surface, which were chosen from 12 for a low energy and a wide gap. First the learned potential PET-MAD-S 1.6 quenched them from the melt at about 70 K/ps, with springs to keep hot anions from pairing. r²SCAN then aged each by keeping whichever of over 100 local disturbances lowered it, and r²SCAN+rVV10 relaxed it to zero stress. Plain r²SCAN then relaxed its atoms once more. Each site is a random hollow of a cell. The film only relaxes about the defect, and isn't melted or annealed with it, so an impurity that was there during growth may be bonded otherwise. The search can move the defect by a bond or more, and to another place at each charge. Our plane-wave PAW DFT code relaxed each charge at fixed volume and spin, first in r²SCAN (500 eV) from distorted starts and from the neighbouring charges' structures, and then in HSE06 (450 eV) from the best of those, at Γ. Spin–orbit coupling and zero-point motion are left out. Charged cells have Kumagai and Oba's correction, and vertical levels that of Gake et al., both in our own code, with the film's dielectric constants from perturbation theory in r²SCAN, at Γ in one to three of its cells.", "known_error": "In our tests, mostly on vacancies, H and main-group guests in oxides and nitrides, a site's thermodynamic level in HSE06 moved by 0.05 eV in VASP at the same structures (root mean square), by 0.2 in a cell four times as large, and by 0.2 with 60% more starts, which moved a mean of six sites by 0.1. Most hardly moved, and a few by 1 eV or more. Those starts moved HSE06's vertical levels by 0.4 eV, and formation energies in both HSE06 and r²SCAN by 0.2, apart from two sites in Si₃N₄. Where we compared them, HSE06's gaps of such cells lay from about 1.5 eV under measured ones (SiO₂ and AlN) to about 1 over (Nb₂O₅), so whether a level near an edge is in a real film's gap isn't settled.", "check_against_measurements": "In HSE06, eleven vertical levels in amorphous oxides were 0.9 eV from measured absorption, photoemission and detrapping energies (root mean square), which misses our bar of 0.6, though an absorption also has the attraction that these leave out. The error in a change was 1.2 eV, against 2.1 for predicting none. HSE06's thermodynamic levels in two silicate glasses failed against redox potentials in melts: under 80% of pairs were in order, and changes were worse than predicting none. A melt compensates each charge and these cells don't, and the errors follow the defect's charge, by about 1 eV for each unit.", "definitions": "A level is the Fermi level at which two relaxed charges are equal in energy, whatever barrier lies between them. A vertical level keeps the atoms of its first charge, and has no attraction between electron and hole. Each method's edges are its own highest filled and lowest empty levels of the same cell with nothing added. They can be tail states, and they and the film's own traps can lie on the miscoordinated atoms that a fast quench leaves. U is the level at which a charge gains an electron less that at which it loses one. It is given only at sites where every carrier is on or beside the defect, so its mean needn't be the difference of the mean levels. A carrier counts as spread if under about half of it lies in a sphere of 15 atoms' volume. So small a cell can't hold a shallow, hydrogen-like state. A state with no unpaired electron is spin-restricted. Each method has its own state of each charge, which is the lowest that it found, except that one with a spread carrier has to be 0.7 eV lower to count, and one with a carrier trapped elsewhere 0.5 eV. Charges that weren't tried can be lower, as the film itself can trap further carriers. A bond is any contact within 0.45 Å of the covalent radii's sum that no third atom bridges at over 80°. Formation energies have the Fermi level at the method's own valence edge, and exchange atoms with H₂ molecules. They leave out what the glass itself gained, where undoing the defect shows a gain.", "charges_tried": ["+1", "0", "−1"], "sites": 11, "further_sites_left_out_as_their_cells_began_to_crystallise_in_the_search": ["site 2 of 12"], "levels": [{"charges": "+1/0", "above_valence_edge_in_hse06_ev": {"mean": 4.92, "standard_deviation": 0.17, "sites": 11}, "below_conduction_edge_in_hse06_ev": {"mean": 0.71, "standard_deviation": 0.15, "sites": 11}, "above_valence_edge_by_site_in_hse06_ev": [4.89, 5.09, 4.67, 4.99, 4.82, 4.94, 5.05, 5.26, 4.68, 4.86, 4.88], "above_valence_edge_where_all_carriers_are_on_or_beside_the_defect_in_hse06_ev": {"mean": 5.01, "standard_deviation": 0.19, "sites": 4}, "above_valence_edge_in_r2scan_ev": {"mean": 4.07, "standard_deviation": 0.16, "sites": 11}, "notes_on_hse06": ["At 7 of the 11 sites a carrier lies mainly on the film's atoms beyond the defect's first neighbours at charge 0, in a trap that the film has anyway or that the defect made."]}, {"charges": "0/−1", "above_valence_edge_in_hse06_ev": {"mean": 2.53, "standard_deviation": 0.46, "sites": 11}, "below_conduction_edge_in_hse06_ev": {"mean": 3.1, "standard_deviation": 0.49, "sites": 11}, "above_valence_edge_by_site_in_hse06_ev": [2.04, 2.7, 2.19, 2.35, 2.34, 3.51, 2.75, 1.85, 2.89, 2.54, 2.71], "above_valence_edge_where_all_carriers_are_on_or_beside_the_defect_in_hse06_ev": {"mean": 2.24, "standard_deviation": 0.39, "sites": 4}, "above_valence_edge_in_r2scan_ev": {"mean": 1.68, "standard_deviation": 0.45, "sites": 11}, "notes_on_hse06": ["At 7 of the 11 sites a carrier lies mainly on the film's atoms beyond the defect's first neighbours at charge 0, in a trap that the film has anyway or that the defect made."]}, {"charges": "+1/−1", "above_valence_edge_in_hse06_ev": {"mean": 3.73, "standard_deviation": 0.23, "sites": 11}, "below_conduction_edge_in_hse06_ev": {"mean": 1.91, "standard_deviation": 0.26, "sites": 11}, "above_valence_edge_by_site_in_hse06_ev": [3.47, 3.9, 3.43, 3.67, 3.58, 4.22, 3.9, 3.55, 3.78, 3.7, 3.8], "above_valence_edge_in_r2scan_ev": {"mean": 2.88, "standard_deviation": 0.22, "sites": 11}}], "vertical_levels": [{"from_charge": "0", "to_charge": "+1", "above_valence_edge_in_hse06_ev": {"mean": 3.47, "sites": 1}, "below_conduction_edge_in_hse06_ev": {"mean": 2.29, "sites": 1}, "above_valence_edge_by_site_in_hse06_ev": [null, null, null, null, null, null, null, 3.47, null, null, null], "notes_on_hse06": ["At 10 of the 11 sites there is no value, as a carrier lay away from the defect, the orbital nearest the gap wasn't the defect's, the changed state wasn't found on it, or a calculation failed. The mean leaves such sites out."]}, {"from_charge": "−1", "to_charge": "0", "above_valence_edge_in_hse06_ev": {"mean": 0.24, "standard_deviation": 0.19, "sites": 11}, "below_conduction_edge_in_hse06_ev": {"mean": 5.39, "standard_deviation": 0.21, "sites": 11}, "above_valence_edge_by_site_in_hse06_ev": [0.31, 0.25, 0.06, 0.16, 0.43, 0.7, 0.24, 0.16, 0.17, 0.16, 0.01]}], "u_by_charge_in_hse06_ev": {"0": {"mean": -2.76, "standard_deviation": 0.49, "sites": 4}}, "states_in_hse06": [{"charge": "+1", "sites_by_where_its_carriers_lie": {"on or beside the defect": 11}, "sites_where_it_is_the_lowest_of_the_charges_tried_somewhere_in_the_gap": 11, "sites_by_unpaired_electrons": {"0": 11}, "bonds_of_the_added_H": {"O": {"mean_number": 1.0, "mean_length_angstrom": 0.97}}, "formation_energy_in_hse06_ev": {"mean": -3.25, "standard_deviation": 0.3, "sites": 11}, "formation_energy_in_r2scan_ev": {"mean": -2.4, "standard_deviation": 0.3, "sites": 11}}, {"charge": "0", "sites_by_where_its_carriers_lie": {"some trapped elsewhere in the film": 7, "on or beside the defect": 4}, "sites_where_it_is_the_lowest_of_the_charges_tried_somewhere_in_the_gap": 0, "sites_by_unpaired_electrons": {"1": 11}, "sites_by_element_with_most_spin": {"Hf": 8, "H": 3}, "the_guests_spin_and_bonds_are_of": "the 4 of these sites with no carrier elsewhere", "spin_on_the_added_H_where_the_state_has_unpaired_electrons": {"mean": 0.21, "standard_deviation": 0.03, "sites": 4}, "bonds_of_the_added_H": {"O": {"mean_number": 1.0, "mean_length_angstrom": 0.99}}, "formation_energy_in_hse06_ev": {"mean": 1.68, "standard_deviation": 0.36, "sites": 11}, "formation_energy_in_r2scan_ev": {"mean": 1.67, "standard_deviation": 0.35, "sites": 11}}, {"charge": "−1", "sites_where_it_is_the_lowest_of_the_charges_tried_somewhere_in_the_gap": 11, "sites_by_unpaired_electrons": {"0": 11}, "bonds_of_the_added_H": {"Hf": {"mean_number": 2.5, "mean_length_angstrom": 2.08}}, "formation_energy_in_hse06_ev": {"mean": 4.21, "standard_deviation": 0.32, "sites": 11}, "formation_energy_in_r2scan_ev": {"mean": 3.35, "standard_deviation": 0.32, "sites": 11}}], "film": {"cells": 6, "atoms_in_a_cell": {"Hf": 36, "O": 72}, "atoms_of_all_its_cells_by_number_of_bonds_in_r2scan": {"Hf": {"5": 4, "6": 77, "7": 113, "8": 20, "9": 2}, "O": {"2": 9, "3": 265, "4": 152, "5": 6}}, "density_in_r2scan_rvv10_g_per_cm3": 9.64, "static_dielectric_constant_in_r2scan": 19.14, "electronic_dielectric_constant_in_r2scan": 4.52, "gap_in_hse06_ev": 5.62, "gap_in_r2scan_ev": 4.49, "cells_found_to_trap_one_hole_stably_with_nothing_added_in_hse06": "6 of 6", "level_of_that_hole_above_valence_edge_in_hse06_ev": {"mean": 1.0, "standard_deviation": 0.14, "sites": 6}, "cells_found_to_trap_one_electron_stably_with_nothing_added_in_hse06": "5 of 5", "level_of_that_electron_above_valence_edge_in_hse06_ev": {"mean": 5.04, "standard_deviation": 0.13, "sites": 5}}, "run_times": ["a batch of r²SCAN relaxations in our DFT code, 236 runs (108 to 109 atoms): 14 to 1,429 s each on 16 vCPUs (AMD EPYC, Intel Xeon).", "a batch of HSE06 relaxations in our DFT code, 55 runs (2 to 109 atoms): 13 to 1,345 s each on 16 vCPUs (AMD EPYC).", "a batch of HSE06 single points in our DFT code, 12 runs (109 atoms): 109 to 212 s each on 16 vCPUs (AMD EPYC)."]}